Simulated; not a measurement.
{"formula": "Mg2MnTi3S8", "space_group": "R-3m", "property": "plasma frequency and Fermi velocity", "method": {"name": "r²SCAN", "program": "The DFT code and BoltzTraP2 26.3.1", "known_error": "In our tests on 28 metals, its plasma frequencies missed the measured ones by 13% in the median and were mostly too high, most of all in the magnets Fe and FeSn, at 1.7 and 2.6 times the measured."}, "notes": ["BoltzTraP2 interpolated the bands from 231 irreducible k-points. The sums over the Fermi surface are at 300 K, without spin–orbit coupling. The plasma frequency is Drude's, unscreened. All electrons are taken to have one mean free path λ, which isn't calculated. Correlations that make electrons heavier are left out.", "These are the figures of the magnetic order that is given, and can change much with that order.", "The remaining notes are on the crystal's structure and ground state.", "Without a U, r²SCAN can turn an insulating sulfide or selenide with moments into a metal, as r²SCAN did GaV₄S₈ in our tests, though most such metals had no gap in HSE06 either.", "r²SCAN can give a metal moments that are too large, or that the real one lacks, and can choose the wrong order."], "caution": "The crystal's structure or ground state is in some doubt; see the notes after the results.", "structure": {"cell": {"a": 7.261, "c": 18.287}, "sites": [["Mg", "6c", 0, 0, 0.3757], ["Mn", "3a", 0, 0, 0], ["Ti", "9d", 0.5, 0, 0.5], ["S", "6c", 0, 0, 0.2418], ["S", "18h", 0.1546, 0.8454, 0.0894]], "relaxed_in": "r²SCAN", "starting_structure": "a calculated one from the Alexandria database"}, "values": {"plasma_frequency_eV": 1.28, "rms_fermi_velocity_1e5_m_per_s": 1.93, "resistivity_times_mean_free_path_1e-16_ohm_m2": 61.7, "lowest_plasma_frequency_eV": 0.66, "highest_plasma_frequency_eV": 1.5, "resistivity_times_mean_free_path_along_best_axis_1e-16_ohm_m2": 47.0, "resistivity_times_mean_free_path_along_worst_axis_1e-16_ohm_m2": 166, "spin_polarisation_of_current_percent": 100}, "ground_state": {"method": "r²SCAN", "program": "dft", "energy_above_hull_meV_per_atom": 67, "magnetic_order": "ferromagnetic", "kind_of_order_is_decided_in_this_method": false}, "notes_on_the_results": {"notes": ["The plasma frequency is 1.50 eV in the ab plane and 0.66 along c, with a root mean square of 1.28.", "The resistivity times λ is 47.0 × 10⁻¹⁶ Ω m² in the ab plane and 166 along c, with a harmonic mean of 61.7.", "The mean plasma frequency is 1.28 eV for the majority spin and 0.01 eV for the minority spin, which add in squares. In these sums the two spins have 0.33 and 0.00 states per eV and atom. With one relaxation time, the current's spin polarisation is 100%, in favour of the majority spin.", "The remaining notes are on the crystal's structure and ground state.", "The magnetic order is undecided, since the lowest states are too close to rank with confidence."]}, "run_times": {"this_property": ["r²SCAN single point with band energies, 5 runs (14 atoms, 400 k-points, spin-polarised): from 16 s (bands at 40 k-points) to 37 s (bands at 320 k-points) on 16 vCPUs (AMD EPYC), summing to 2.2 min.", "BoltzTraP2, band interpolation and Boltzmann transport, 3 runs (14 atoms, 9 bands): from 3 s (231 irreducible k-points) to 5 s (85 irreducible k-points) on 4 vCPUs (AMD EPYC), summing to 13 s.", "Together these used 37 vCPU-minutes."]}}